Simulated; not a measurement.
{"formula": "Cu2InGaTe2Se2", "space_group": "C2", "property": "point defect", "of": {"defect": "Mg on Ga's site"}, "method": {"name": "r²SCAN+rVV10 supercell at one k-point, searched from several starting structures in PBEsol, corrected for its size, and set against HSE06's band edges", "program": "VASP 6.6.1, with our DFT code for the band edges and the permittivity, and pydefect 0.10.1 for the correction", "known_error": "Twenty-four acceptors' levels were 0.26 eV from measured ones on average, and mostly too deep; formation energies were 0.5 eV off for Schottky and Frenkel pairs, nearly all in halides, and a like calculation of neutral oxygen vacancies was 0.8 eV off."}, "notes": ["Charges from +1 to −1 were calculated, in a supercell of 48 atoms whose images lie 11.0 Å apart. There, at one mean-value k-point, away from Γ, VASP relaxed eight defect structures with PBEsol, and then, with r²SCAN+rVV10, the best at each charge that the defect held. A relaxation stops, often at its first step in the second functional, once it is predicted to gain under 4 meV more in the first or 8 meV in the second, and that gain is counted. One that runs out of steps may have up to 50 meV left. The size correction (after Kumagai and Oba) uses a static permittivity of 12.0 to 12.6 by axis, from our DFT code's perturbation theory with r²SCAN. That functional gives this crystal a direct gap of only 0.38 eV, so the permittivity is a rough one, from a coarse k-mesh that avoids the points of high symmetry.", "Only the nearest neighbours are listed, so longer bonds may be left out.", "The remaining notes are on the crystal's structure and ground state.", "r²SCAN+rVV10 puts Cu's and Ag's filled d levels too high, so such a compound's gap is typically 0.6 to 1.1 eV too narrow, and can close.", "With spin–orbit coupling a gap in r²SCAN+rVV10 is usually too narrow, so it needn't be nearer the real one than the gap without."], "caution": "Some of these results are doubtful; see the notes after them.", "structure": {"cell": {"a": 8.336, "b": 11.744, "c": 5.893, "beta": 134.89}, "sites": [["Cu", "2a", 0, 0, 0], ["Cu", "2b", 0, 0.2748, 0.5], ["In", "2a", 0, 0.5055, 0], ["Ga", "2b", 0, 0.769, 0.5], ["Te", "4c", 0.2236, 0.1433, 0.9858], ["Se", "4c", 0.2354, 0.8826, 0.4725]], "relaxed_in": "r²SCAN+rVV10", "starting_structure": "a calculated one from the Materials Project"}, "values": {"host_band_gap_eV": 0.97, "stable_charges": [0, -1], "transition_levels": [{"charges": "0/-1", "above_valence_band_eV": 0.03, "below_conduction_band_eV": 0.94, "kind": "shallow acceptor"}], "formation_energy_with_fermi_level_at_valence_band_top_eV": {"0": 0.78, "-1": 0.81}, "formation_energy_with_fermi_level_in_mid_gap_eV": 0.33, "growth_for_these_energies": {"favours_the_defect": "most", "chemical_potentials_from_elements_at_0_K_eV": {"Mg": -2.53, "Ga": -1.28}, "in_equilibrium_with": ["the phases into which the crystal would decompose, in its place", "solid CuGaSe₂ from the Materials Project", "solid CuInTe₂ from the Materials Project", "solid CuTe from the Materials Project", "solid MgSe from the Materials Project", "solid CuInSe₂ from the Materials Project"]}}, "ground_state": {"method": "r²SCAN+rVV10", "program": "our DFT code", "energy_above_hull_meV_per_atom": 34, "magnetic_order": "none"}, "notes_on_the_results": {"notes": ["Aligned by the mean electrostatic potential, HSE06's valence-band top lies 0.43 eV below r²SCAN+rVV10's, and its conduction-band bottom 0.20 eV above r²SCAN+rVV10's, whose gap is 0.35 eV with the supercell's settings. These values leave out spin–orbit coupling, which narrows the ground state's gap by 0.11 eV. Unless it is said below, a deep level stays put while those edges move, so its depth changes by that edge's shift.", "The level (0/−1) is shallow: no deeper state of its hole was found by a search that began in PBEsol, and a hydrogen-like model with a calculated band mass of 0.35 free-electron masses binds it by roughly 0.031 eV.", "At a charge of −1, it has 2 Se at 2.54 Å and 2 Te at 2.72 Å, where Ga had 2 Se at 2.47 Å and 2 Te at 2.61 Å.", "These energies put the crystal 34 meV per atom above its competing phases of other formulas, so it is taken as level with them, which narrows the chemical potentials' range or fixes them.", "With the Fermi level less than 0.16 eV below the conduction-band bottom its energy is below zero, so it would form until it had pushed the Fermi level back."]}, "run_times": {"this_property": ["Our DFT code, r²SCAN single point, 2 runs (8 atoms): 21 s (48 k-points) and 23 s (200 k-points) on 4 vCPUs.", "Our DFT code, r²SCAN single point with band energies (8 atoms, 128 k-points, bands at 180 k-points): 18 s on 16 vCPUs (AMD EPYC).", "Our DFT code, r²SCAN single point with band energies, 2 runs (8 atoms): 15 s (128 k-points, bands at 5 k-points) and 19 s (112 k-points, bands at 4 k-points) on 4 vCPUs.", "Our DFT code, HSE06 single point with band energies (8 atoms, 75 k-points, bands at 2 k-points): 2.3 min on 16 vCPUs (AMD EPYC).", "Our DFT code, HSE06 single point (8 atoms, 75 k-points): 77 s on 16 vCPUs (AMD EPYC).", "Our DFT code, r²SCAN DFPT permittivity and Born charges with their ground state (8 atoms, 45 k-points): 8.3 min on 4 vCPUs (Intel Xeon 6975P-C).", "Our DFT code, r²SCAN DFPT Γ-point phonons with their ground state (8 atoms, 45 k-points): 45 min on 4 vCPUs (Intel Xeon 6975P-C).", "pydefect, finite-size charge corrections, 7 runs: 2 to 3 s each on 4 vCPUs (AMD EPYC), summing to 18 s.", "Its runs, timed or not, include those on the perfect crystal, and any on an element, but not those behind its hull of competing phases."]}}